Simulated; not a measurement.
{"formula": "Au12In3Al", "space_group": "P4/mmm", "property": "relaxed structure and formation energy", "method": {"name": "r²SCAN", "program": "dft", "known_error": "On alloys and other crystals with few anions or none in our tests, it missed measured formation enthalpies by 0.05 eV per atom and volumes by 1.5% on average. Its competing phases and elements may have used any of our builds. Put on one zero, their energies agreed within 0.13 meV per atom in nine of ten, but about one magnetic run in fifty ended in another state."}, "notes": ["A learned potential took the relaxation's first steps, and DFT finished it. No distortion of lower symmetry was looked for, except any that an order of spins or orbitals brings, so the crystal may be unstable against one.", "The values with spin–orbit coupling rest on a further run, with no atom moved. All the others leave it out.", "The hull is built from a list of measured and predicted phases of these elements, in the same method. Most of those were relaxed by a learned potential and then loosely by DFT, which in a few left the potential's cell as it was.", "In our tests the cohesive energies of 22 transition metals missed by 0.4 eV per atom on average, and a compound carries its elements' errors in proportion.", "The states at the Fermi level are averaged over about 0.1 eV.", "A label such as Au1 counts that element's sites, in the structure's order.", "The formation energy is relative to fcc Au, tetragonal In and fcc Al.", "Our list of phases has no other structure of this formula, so none was compared."], "structure": {"cell": {"a": 4.165, "c": 16.607}, "sites": [["Au", "1a", 0, 0, 0], ["Au", "1b", 0, 0, 0.5], ["Au", "2g", 0, 0, 0.2556], ["Au", "4i", 0, 0.5, 0.1275], ["Au", "4i", 0, 0.5, 0.3837], ["In", "1c", 0.5, 0.5, 0], ["In", "2h", 0.5, 0.5, 0.2544], ["Al", "1d", 0.5, 0.5, 0.5]], "relaxed_in": "r²SCAN", "before_relaxation": {"source": "a calculated one from the Alexandria database", "space_group": "P4/mmm", "cell": {"a": 4.232, "c": 16.563}, "sites": [["Au", "1a", 0, 0, 0], ["Au", "1b", 0, 0, 0.5], ["Au", "2g", 0, 0, 0.2555], ["Au", "4i", 0, 0.5, 0.1276], ["Au", "4i", 0, 0.5, 0.3836], ["In", "1c", 0.5, 0.5, 0], ["In", "2h", 0.5, 0.5, 0.2545], ["Al", "1d", 0.5, 0.5, 0.5]]}}, "values": {"formation_energy_eV_per_atom": -0.128, "energy_above_hull_meV_per_atom": 44, "cohesive_energy_eV_per_atom": 3.37, "band_gap_eV": 0.0, "states_at_fermi_level_per_eV_per_atom": 0.31, "unenhanced_sommerfeld_coefficient_mJ_per_K2_per_mol_of_atoms": 0.73, "density_g_per_cm3": 15.77, "volume_Å3_per_atom": 18.0, "magnetic_order": "none", "formation_energy_with_spin_orbit_eV_per_atom": -0.131, "band_gap_with_spin_orbit_eV": 0.0, "states_at_fermi_level_with_spin_orbit_per_eV_per_atom": 0.33, "dimensions_of_bonding": 3, "is_polar": false, "nearest_neighbours_Å": {"Au–Al": 2.84, "Au–Au": 2.84, "Au–In": 2.94}, "neighbours": {"Au1, Au3 and Au4": "4 In at 2.94 to 2.97 Å and 8 Au at 2.94 to 2.98 Å [cuboctahedron]", "Au2": "8 Au at 2.84 Å and 4 Al at 2.94 Å [cuboctahedron]", "Au5": "8 Au (2 at 2.84, 4 at 2.94 and 2 at 2.98 Å), 2 Al at 2.84 Å and 2 In at 2.99 Å [cuboctahedron]", "In1 and In2": "12 Au at 2.94 to 2.99 Å [cuboctahedron]", "Al": "12 Au (8 at 2.84 and 4 at 2.94 Å) [cuboctahedron]"}, "lowest_mixture_of_other_formulas": [{"formula": "Au10In3", "space_group": "P6_3/m", "share_of_atoms": 0.58, "formation_energy_eV_per_atom": -0.131, "structure_is_from": "the Materials Project"}, {"formula": "Au4Al", "space_group": "P2_13", "share_of_atoms": 0.312, "formation_energy_eV_per_atom": -0.212, "structure_is_from": "the Materials Project"}, {"formula": "AuIn", "space_group": "Cmcm", "share_of_atoms": 0.107, "formation_energy_eV_per_atom": -0.28, "structure_is_from": "our own calculations"}], "energy_above_that_mixture_meV_per_atom": 44}, "notes_on_the_results": {"notes": ["No lower state came from starting with parallel spins."]}, "run_times": {"relaxation_and_ground_state": ["The learned potential PET-MAD, first guess at the structure, which DFT may not use (16 atoms): 13 s on 4 vCPUs (AMD EPYC).", "r²SCAN single point, 4 runs (16 atoms): from 19 s (144 k-points, light settings) to 42 s (144 k-points, spin-polarised, light settings) on 4 vCPUs (Intel Xeon), summing to 2.0 min.", "r²SCAN single point (16 atoms, 726 k-points): 51 s on 16 vCPUs (Intel Xeon).", "r²SCAN relaxation, 2 runs (16 atoms): 19 s (243 k-points, 9 steps) and 42 s (726 k-points, 6 steps) on 16 vCPUs.", "r²SCAN single point with band energies (16 atoms, 196 k-points, bands at 102 k-points): 24 s on 16 vCPUs (Intel Xeon).", "r²SCAN single point with density of states (16 atoms, 98 k-points, 784-point k-mesh for the density of states): 26 s on 16 vCPUs (Intel Xeon).", "r²SCAN+SOC single point with density of states (16 atoms, 98 k-points, 784-point k-mesh for the density of states): 78 s on 16 vCPUs (Intel Xeon).", "Together these used 73 vCPU-minutes."]}}